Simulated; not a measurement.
{"formula": "AlIr2O6", "space_group": "P321", "property": "magnetic ground state among collinear orders", "method": {"name": "r²SCAN", "program": "The DFT code, and the DFT code for spin–orbit coupling, in r²SCAN's locally collinear form", "known_error": "On oxides and halides that come out as metals without a U in our tests, it told rightly whether a magnet has a net moment or is an antiferromagnet in 25 of 44, and gave moments to 32 of 38 that have no magnetic order. Its competing phases and elements may have used one too. Put on one zero, their energies agreed within 0.13 meV per atom in nine of ten, but about one magnetic run in fifty ended in another state."}, "notes": ["The moments are spins alone, and a site's is that within a sphere whose radius is about 0.4 of its atom's shortest bond. That holds only a third to three quarters of a 4d or 5d ion's spin.", "A label such as Ir1 counts that element's sites, in the structure's order.", "The values with spin–orbit coupling rest on a further run, with no atom moved and the spins started along c. All the others leave it out.", "Without a U, r²SCAN can turn an insulating oxide or halide with moments into a metal.", "The magnetic orders were compared without spin–orbit coupling, which is strong on Ir, and can change which is lowest.", "r²SCAN can give a metal moments that are too large, or that the real one lacks, and can choose the wrong order."], "caution": "Some of these results are doubtful; see the notes after them.", "values": {"magnetic_order": "antiferromagnetic", "kind_of_order_is_decided_in_this_method": false, "net_moment_μB_per_formula_unit": 0.0, "site_moments_μB": {"Ir1": [0.46, -0.46, 0.33, -0.33], "Ir2": [0.43, -0.43, 0.13, -0.13], "O1": [0.14, -0.14, 0.08, -0.08, 0.05, -0.05], "O2": [0.14, -0.14, 0.07, -0.07], "O3": [0.14, -0.14, 0.02, -0.02]}, "with_spin_orbit": {"sizes_of_spin_moments_μB": {"Ir": {"from": 0.22, "to": 0.36}, "O": {"from": 0.04, "to": 0.12}}}, "without_it_on_the_same_k_points": {"sizes_of_spin_moments_μB": {"Ir": {"from": 0.15, "to": 0.47}, "O": {"from": 0.02, "to": 0.16}}}, "list_of_orders": [{"order": "parallel spins", "energy_meV_per_magnetic_atom": 0}, {"order": "spins opposed in 1/3 of the Ir1–Ir2 pairs at 3.55 Å, 2/3 of the Ir2–Ir2 pairs at 4.71 Å and 2/3 at 5.01 Å", "energy_meV_per_magnetic_atom": 0.9}, {"order": "spins opposed in 1/3 of the Ir1–Ir2 pairs at 3.55 Å, none of the Ir2–Ir2 pairs at 4.71 Å and none at 5.01 Å", "energy_meV_per_magnetic_atom": 1.8}]}, "structure": {"cell": {"a": 8.5, "c": 4.258}, "sites": [["Al", "1a", 0, 0, 0], ["Al", "2d", "1/3", "2/3", 0.4931], ["Ir", "3e", 0.3459, 0, 0], ["Ir", "3f", 0.6805, 0, 0.5], ["O", "6g", 0.1025, 0.215, 0.2307], ["O", "6g", 0.1193, 0.5738, 0.2557], ["O", "6g", 0.2158, 0.4519, 0.7286]], "relaxed_in": "r²SCAN", "starting_structure": "a calculated one from the Alexandria database"}, "ground_state": {"method": "r²SCAN", "program": "The DFT code, and the DFT code for spin–orbit coupling, in r²SCAN's locally collinear form", "energy_above_hull_meV_per_atom": 56}, "notes_on_the_results": {"notes": ["By their coarse meshes of k-points, the list's energies can be several meV off.", "The magnetic order is undecided, since the lowest states are too close to rank with confidence. One of them has a net moment of 0.4 μB per formula unit, and the values are for another. Spins are opposed in 1/3 of the Ir1–Ir2 pairs at 3.55 Å and in none of the Ir1–Ir1 pairs at 4.26 Å. The spins form (110) layers 1.5 to 2.7 Å apart, two up and two down.", "This is the lowest state found from 14 collinear starts. The list's distances and energies, per magnetic atom, are from rougher runs with fewer k-points, on the structure relaxed from parallel spins. The order that ends lowest has 1/3 of Ir1–Ir2 at 3.55 Å, none of Ir2–Ir2 at 4.71 Å and all at 5.01 Å opposed. With the two compared states relaxed and with the full k-points, this state lies 3.4 meV per magnetic atom below parallel spins. The list leaves out further states, from +2.4 up. The atoms that count as magnetic here are 5/6 of the Ir.", "In its magnetic order, a distortion strains the crystal by up to 0.3% and shifts atoms by up to 0.02 Å, which is averaged out in the structure that is given.", "The run with the coupling was started afresh, and also from larger moments. The starts ended within 0.1 meV per atom of each other, and the first is given. With the coupling, single spins ended up to 20° from their starting order and axis, so its changes include that.", "With spin–orbit coupling, Ir's spin density can point many ways within each atom, and r²SCAN has no unique form for that. The run with it takes the locally collinear form, which follows the spin's direction at each point. The gap and Ir's spin can depend strongly on that choice, and on the code. The projected form, which is the DFT code's default and takes only the spin along one axis, tends to give narrower gaps, and the multicollinear form wider ones. None is known to be the most accurate.", "The integral of the spin density's size, whatever its direction, is 1.48 μB per formula unit with the coupling and 1.77 without it."]}}